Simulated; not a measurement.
{"formula": "Sr4ScIn5", "space_group": "P4/mmm", "property": "electric field gradients and quadrupole couplings", "method": {"name": "r²SCAN", "program": "dft", "known_error": "In our tests on 74 crystals, 83 quadrupole couplings of various elements lay typically 10% from the measured ones, and within 25% four times in five, though small ones can be far off."}, "notes": ["Spin–orbit coupling is left out, which can move the gradients at and beside In. In our tests it moved some heavy elements' by next to nothing, and Bi's in Bi₂Se₃ by over half."], "caution": "Some of these results are doubtful; see the notes after them.", "structure": {"cell": {"a": 3.887, "c": 20.376}, "sites": [["Sr", "2g", 0, 0, 0.1848], ["Sr", "2g", 0, 0, 0.3952], ["Sc", "1a", 0, 0, 0], ["In", "1d", 0.5, 0.5, 0.5], ["In", "2h", 0.5, 0.5, 0.0759], ["In", "2h", 0.5, 0.5, 0.2912]], "relaxed_in": "r²SCAN", "starting_structure": "a calculated one from the Alexandria database"}, "values": {"sites": null}, "ground_state": {"method": "r²SCAN", "program": "dft", "energy_above_hull_meV_per_atom": 46, "magnetic_order": "none"}, "notes_on_the_results": {"notes": ["The gradients are for atoms at rest. Vzz is the tensor's principal value of largest size, in 10²¹ V/m², and η its asymmetry. C_Q is the size of eQVzz/h, for ¹¹⁵In, which has spin 9/2 and Q = +772 mb (Stone, IAEA, INDC(NDS)-0833, 2021). A site's number counts its element's sites in the structure's order. None is given as a value, since a gradient at In didn't settle.", "The gradient at In1 didn't settle, since its Vzz of about −0.27 changes by 0.17 on a coarser mesh of k-points.", "At In2, Vzz = −0.69 along c (towards a neighbouring In) and η = 0, so ¹¹⁵In has C_Q = 12.8 MHz and its highest NQR line at 2.13 MHz. A coarser mesh of k-points changes it by 9%.", "At In3, Vzz = −5.40 along c and η = 0, so ¹¹⁵In has C_Q = 101 MHz and its highest NQR line at 16.8 MHz.", "By Löwdin's projections, In2's p orbital along the axis of Vzz holds 0.76 electrons, and the two across it 0.80 each on average; In3's p orbital along the axis of Vzz holds 0.79 electrons, and the two across it 0.68 each on average. These counts move charge from anions to cations, so they compare only between sites with like neighbours, and to about 0.03 electron. In our tests an imbalance of under 0.2 electron followed the gradient poorly.", "Vzz at other sites: Sr1 −2.21, Sr2 −0.55, Sc +2.09.", "At another element's site that isn't called unsure, a coarser mesh of k-points may change the gradient by up to a quarter, or by 0.04 × 10²¹ V/m² where it is small."]}, "run_times": {"this_property": ["r²SCAN single point with electric field gradients, 2 runs (10 atoms): 12 s (676 k-points) and 19 s (1,350 k-points) on 16 vCPUs (AMD EPYC).", "r²SCAN single point (10 atoms, 324 k-points): 27 s on 4 vCPUs (AMD EPYC).", "Together these used 10 vCPU-minutes."]}}